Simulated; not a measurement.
{"material": "amorphous Mg₀.₇In₀.₃O₁.₁₅ on 4H-SiC", "family": "amorphous insulators on GaN and silicon carbide", "design": {"channel": "4H-SiC", "host": "Mg", "guest": "In", "share": 0.3, "nitrogen": 0}, "what": "one cell of amorphous Mg₀.₇In₀.₃O₁.₁₅", "formula": "In18Mg42O69", "method": "Quenched from the melt with the learned potential PET-MAD, which also gave the vibrations, and relaxed with its cell in r²SCAN (our DFT code). The gap with vibrations is from one snapshot, so its difference from the gap at rest is noisy. A gap is at Γ. It passes over one filled level for every 20 anions, and up to as many empty ones that are spread over fewer than ten atoms. The optical permittivity is from r²SCAN in VASP.", "check_against_measurements": {"summary": "Barriers for holes were compared with 18 photoemission values from three groups, mostly of simple oxides on GaN. A change of insulator within one group's values was 0.63 eV off, against 1.03 eV for predicting no change, but among the metal oxides alone it was hardly better than predicting no change. Barriers for electrons failed the same check (1.6 eV off, no better than no change), and oxynitrides, the interface's own dipole and the other properties are unchecked.", "properties": {"barrier for holes": {"bar": "missed, with an error in a change of 0.63 eV, where 0.5 was allowed and predicting no change gives 1.03", "least_change_taken_as_resolved": "0.65 eV"}}, "failed": {"barrier for electrons": "an error in a change of 1.63 eV, against a bar of 0.50 and 1.60 for predicting no change"}}, "known_limit": "Against 12 measured cases on GaN and SiC, ten of this method's conduction edges were within about 0.8 eV, as often high as low. MgO's was about 3 eV too low, and that of an oxide of Al and Ti 1.5 eV too high. So a change in the barrier for electrons between insulators was no better than predicting none.", "caveats": ["By our own rule, a cell is partly crystallised if its cations' strongest Bragg peak is over half a perfect crystal's. Glassy ones have 0.15 to 0.4 of it, and some lie between.", "The hybrid's gaps of these glasses can miss those of real films by about 2 eV either way. Silica's is 9.9 eV against a measured 8.9 (Afanas'ev and Stesmans, 2000), and MgO's barriers on GaN are 2.3 eV for holes and 0.1 for electrons, against a measured 1.2 and 2.8 (Supardan and colleagues, 2019)."], "quench_ps": 14.1, "partly_crystallised": false, "density_g_cm3": 4.275, "optical_permittivity_zz": 3.365, "gap_ev": {"r2scan": 2.357, "hse06": 3.311, "dielectric_dependent_pbe0": 4.468, "dielectric_dependent_pbe0_with_vibrations": 4.16}, "cations": {"In": {"anions_around": 5.333, "median_bond_angstrom": 2.162}, "Mg": {"anions_around": 4.357, "median_bond_angstrom": 2.006}}, "largest_force_left_ev_angstrom": 0.026, "structure_from_learned_potential": {"lattice_angstrom": [[11.878, 0.0, 0.0], [0.0, 11.878, 0.0], [0.0, 0.0, 11.878]], "sites_fractional": [["O", 0.0378, 0.1521, 0.3885], ["Mg", 0.5803, 0.816, 0.4602], ["Mg", 0.4085, 0.5038, 0.7173], ["O", 0.6646, 0.7689, 0.8527], ["O", 0.6121, 0.418, 0.464], ["In", 0.0609, 0.7611, 0.4146], ["Mg", 0.1548, 0.9726, 0.9644], ["In", 0.4324, 0.1387, 0.295], ["O", 0.7032, 0.5086, 0.9201], ["O", 0.9659, 0.9054, 0.4579], ["Mg", 0.707, 0.0528, 0.8769], ["In", 0.9981, 0.4622, 0.5162], ["Mg", 0.7413, 0.3229, 0.419], ["O", 0.3852, 0.5406, 0.5484], ["O", 0.589, 0.3335, 0.026], ["O", 0.9152, 0.3662, 0.4002], ["O", 0.3784, 0.9779, 0.2639], ["Mg", 0.0997, 0.0156, 0.455], ["Mg", 0.2041, 0.919, 0.6912], ["O", 0.4199, 0.7866, 0.4801], ["In", 0.3559, 0.137, 0.5562], ["O", 0.9201, 0.4482, 0.683], ["O", 0.7476, 0.1577, 0.0107], ["O", 0.6039, 0.8586, 0.125], ["O", 0.5031, 0.6371, 0.7189], ["Mg", 0.6614, 0.0754, 0.3755], ["Mg", 0.4282, 0.3085, 0.0233], ["O", 0.7269, 0.57, 0.6667], ["Mg", 0.3243, 0.4053, 0.1965], ["Mg", 0.9345, 0.9689, 0.0632], ["O", 0.9467, 0.5007, 0.146], ["O", 0.4045, 0.5091, 0.3143], ["O", 0.3067, 0.2269, 0.402], ["Mg", 0.3675, 0.6475, 0.41], ["Mg", 0.1032, 0.465, 0.0795], ["O", 0.7959, 0.1657, 0.3825], ["Mg", 0.9126, 0.1323, 0.2721], ["O", 0.468, 0.0938, 0.6948], ["O", 0.1729, 0.8999, 0.3602], ["In", 0.1507, 0.2514, 0.2974], ["Mg", 0.9175, 0.2078, 0.4911], ["O", 0.1972, 0.6496, 0.4409], ["Mg", 0.7124, 0.3101, 0.9328], ["Mg", 0.4355, 0.8658, 0.1464], ["O", 0.5632, 0.0094, 0.9466], ["O", 0.2093, 0.5858, 0.1309], ["O", 0.0465, 0.4968, 0.9286], ["Mg", 0.6415, 0.6138, 0.8077], ["Mg", 0.5477, 0.8401, 0.941], ["Mg", 0.8824, 0.3771, 0.2319], ["O", 0.5893, 0.5988, 0.1697], ["In", 0.5721, 0.5531, 0.5696], ["Mg", 0.2073, 0.6126, 0.6139], ["In", 0.4035, 0.0439, 0.8678], ["O", 0.174, 0.1179, 0.1873], ["In", 0.8728, 0.5398, 0.9775], ["O", 0.8727, 0.3446, 0.9218], ["O", 0.9617, 0.2447, 0.1594], ["Mg", 0.7911, 0.1536, 0.6783], ["O", 0.1602, 0.4347, 0.565], ["O", 0.0378, 0.9194, 0.7367], ["O", 0.3608, 0.7499, 0.2564], ["O", 0.2595, 0.5017, 0.7652], ["Mg", 0.913, 0.9314, 0.6177], ["O", 0.0754, 0.89, 0.0871], ["Mg", 0.1538, 0.5883, 0.8476], ["O", 0.0269, 0.0982, 0.966], ["In", 0.7424, 0.3953, 0.6947], ["In", 0.0639, 0.1011, 0.7682], ["O", 0.2227, 0.0235, 0.8236], ["Mg", 0.1654, 0.5812, 0.2909], ["In", 0.6862, 0.0121, 0.1033], ["O", 0.3005, 0.9323, 0.0388], ["O", 0.2192, 0.0307, 0.57], ["Mg", 0.792, 0.7005, 0.4669], ["O", 0.9428, 0.6271, 0.4896], ["O", 0.9014, 0.6894, 0.8569], ["O", 0.5557, 0.4209, 0.7172], ["O", 0.1605, 0.7386, 0.9257], ["O", 0.6292, 0.656, 0.4378], ["O", 0.6945, 0.9266, 0.424], ["O", 0.1936, 0.4186, 0.3254], ["O", 0.8056, 0.9411, 0.967], ["O", 0.7837, 0.277, 0.5755], ["O", 0.4145, 0.4706, 0.0595], ["Mg", 0.691, 0.7303, 0.1796], ["Mg", 0.3136, 0.7979, 0.9279], ["O", 0.8254, 0.7861, 0.6187], ["Mg", 0.3317, 0.8665, 0.3764], ["Mg", 0.586, 0.0189, 0.6038], ["Mg", 0.5831, 0.4941, 0.039], ["O", 0.4348, 0.7423, 0.0192], ["O", 0.6869, 0.2382, 0.7846], ["O", 0.7123, 0.3746, 0.2548], ["Mg", 0.042, 0.7729, 0.8129], ["Mg", 0.1125, 0.2046, 0.0683], ["O", 0.2561, 0.767, 0.673], ["O", 0.8177, 0.6862, 0.0766], ["O", 0.5744, 0.8601, 0.6186], ["O", 0.0544, 0.6991, 0.2495], ["O", 0.8517, 0.9956, 0.2039], ["Mg", 0.1214, 0.7275, 0.0923], ["O", 0.8071, 0.7413, 0.306], ["Mg", 0.8993, 0.2094, 0.0104], ["Mg", 0.6147, 0.2669, 0.169], ["In", 0.8984, 0.6344, 0.6837], ["In", 0.5904, 0.5038, 0.3144], ["O", 0.4372, 0.2768, 0.1917], ["O", 0.5115, 0.0978, 0.4627], ["Mg", 0.8342, 0.901, 0.3414], ["O", 0.0718, 0.6461, 0.7088], ["In", 0.4261, 0.7869, 0.6662], ["O", 0.4012, 0.2206, 0.8886], ["In", 0.3928, 0.6234, 0.1383], ["In", 0.5017, 0.2595, 0.7502], ["Mg", 0.7973, 0.7805, 0.9447], ["In", 0.2072, 0.9527, 0.1958], ["O", 0.4169, 0.8719, 0.8252], ["O", 0.9433, 0.1046, 0.6299], ["O", 0.1949, 0.3339, 0.1129], ["O", 0.3545, 0.3016, 0.6291], ["O", 0.7265, 0.0103, 0.7109], ["In", 0.3114, 0.4015, 0.4654], ["O", 0.0984, 0.2684, 0.7754], ["Mg", 0.9057, 0.6506, 0.2111], ["O", 0.6031, 0.1129, 0.2276], ["Mg", 0.9934, 0.383, 0.8198], ["Mg", 0.7028, 0.8433, 0.7122], ["Mg", 0.2139, 0.3558, 0.704]]}, "structure_after_r2scan": {"lattice_angstrom": [[11.612, 0.186, -0.006], [0.186, 12.318, -0.177], [-0.006, -0.177, 11.387]], "sites_fractional": [["O", 0.018, 0.1348, 0.382], ["Mg", 0.5952, 0.7973, 0.45], ["Mg", 0.414, 0.5219, 0.829], ["O", 0.687, 0.7575, 0.8644], ["O", 0.5383, 0.3986, 0.4747], ["In", 0.0647, 0.772, 0.4065], ["Mg", 0.1458, 0.9737, 0.948], ["In", 0.4016, 0.1455, 0.264], ["O", 0.7325, 0.5114, 0.9103], ["O", 0.9581, 0.903, 0.4686], ["Mg", 0.7194, 0.0379, 0.8733], ["In", 0.0088, 0.4774, 0.5146], ["Mg", 0.6765, 0.3006, 0.4519], ["O", 0.378, 0.5661, 0.544], ["O", 0.6134, 0.336, 0.037], ["O", 0.956, 0.3487, 0.4117], ["O", 0.376, 0.9776, 0.2623], ["Mg", 0.0852, 0.0162, 0.464], ["Mg", 0.2403, 0.943, 0.6908], ["O", 0.4265, 0.7858, 0.4677], ["In", 0.3482, 0.1524, 0.5398], ["O", 0.9351, 0.4536, 0.6895], ["O", 0.7763, 0.1336, 0.0204], ["O", 0.5955, 0.8554, 0.1325], ["O", 0.4934, 0.6355, 0.7463], ["Mg", 0.6339, 0.079, 0.3685], ["Mg", 0.4385, 0.3317, 0.021], ["O", 0.7311, 0.5707, 0.6652], ["Mg", 0.3069, 0.368, 0.2204], ["Mg", 0.9249, 0.9908, 0.0584], ["O", 0.9022, 0.5027, 0.1821], ["O", 0.3818, 0.505, 0.2986], ["O", 0.2835, 0.2686, 0.3863], ["Mg", 0.3582, 0.6509, 0.3939], ["Mg", 0.1473, 0.4472, 0.0687], ["O", 0.768, 0.1689, 0.4008], ["Mg", 0.8814, 0.1292, 0.278], ["O", 0.4737, 0.0878, 0.6731], ["O", 0.169, 0.9081, 0.359], ["In", 0.1015, 0.2598, 0.2969], ["Mg", 0.9083, 0.2183, 0.4965], ["O", 0.1864, 0.6468, 0.4241], ["Mg", 0.7135, 0.2579, 0.938], ["Mg", 0.4221, 0.8615, 0.1412], ["O", 0.571, 0.9879, 0.9344], ["O", 0.2048, 0.5985, 0.0996], ["O", 0.0391, 0.4765, 0.9443], ["Mg", 0.6468, 0.6177, 0.814], ["Mg", 0.5695, 0.8286, 0.9579], ["Mg", 0.8677, 0.3763, 0.2626], ["O", 0.582, 0.5896, 0.1726], ["In", 0.5518, 0.5336, 0.5963], ["Mg", 0.2184, 0.6081, 0.6042], ["In", 0.4223, 0.0449, 0.8536], ["O", 0.2176, 0.1493, 0.1974], ["In", 0.882, 0.55, 0.0126], ["O", 0.8624, 0.3029, 0.8738], ["O", 0.9422, 0.2458, 0.1794], ["Mg", 0.7853, 0.1532, 0.6831], ["O", 0.1772, 0.445, 0.556], ["O", 0.0658, 0.9343, 0.7364], ["O", 0.359, 0.7445, 0.2439], ["O", 0.2571, 0.5136, 0.7861], ["Mg", 0.9132, 0.9326, 0.6363], ["O", 0.0693, 0.9112, 0.089], ["Mg", 0.1285, 0.5946, 0.8657], ["O", 0.0203, 0.0926, 0.9448], ["In", 0.7604, 0.4061, 0.7392], ["In", 0.0708, 0.1139, 0.7599], ["O", 0.2359, 0.0693, 0.8409], ["Mg", 0.1444, 0.5798, 0.2667], ["In", 0.6834, 0.9995, 0.1067], ["O", 0.2961, 0.9322, 0.0342], ["O", 0.2114, 0.0568, 0.5759], ["Mg", 0.7809, 0.6664, 0.4988], ["O", 0.9304, 0.611, 0.4396], ["O", 0.9367, 0.6737, 0.8942], ["O", 0.5648, 0.4185, 0.7456], ["O", 0.1638, 0.7536, 0.9109], ["O", 0.6167, 0.6203, 0.4529], ["O", 0.6645, 0.946, 0.4432], ["O", 0.1455, 0.4186, 0.2432], ["O", 0.8045, 0.9265, 0.9677], ["O", 0.7662, 0.2907, 0.6], ["O", 0.4502, 0.4952, 0.9907], ["Mg", 0.6702, 0.7251, 0.1925], ["Mg", 0.317, 0.8077, 0.9194], ["O", 0.8477, 0.7716, 0.6366], ["Mg", 0.3309, 0.8659, 0.3661], ["Mg", 0.6001, 0.9884, 0.6016], ["Mg", 0.6145, 0.4902, 0.0343], ["O", 0.4398, 0.7419, 0.0029], ["O", 0.6642, 0.1849, 0.7975], ["O", 0.6972, 0.3686, 0.2934], ["Mg", 0.1066, 0.7811, 0.7514], ["Mg", 0.2428, 0.2262, 0.9204], ["O", 0.2416, 0.7793, 0.6443], ["O", 0.8086, 0.692, 0.1044], ["O", 0.5866, 0.8324, 0.626], ["O", 0.0378, 0.7087, 0.2361], ["O", 0.836, 0.9879, 0.2184], ["Mg", 0.1124, 0.749, 0.0844], ["O", 0.7568, 0.7507, 0.3454], ["Mg", 0.9247, 0.212, 0.0111], ["Mg", 0.6171, 0.2652, 0.1838], ["In", 0.9008, 0.6289, 0.7209], ["In", 0.5715, 0.4962, 0.3217], ["O", 0.45, 0.2909, 0.193], ["O", 0.4906, 0.1427, 0.4321], ["Mg", 0.8138, 0.9009, 0.3645], ["O", 0.0745, 0.6366, 0.6943], ["In", 0.4237, 0.7694, 0.6529], ["O", 0.4144, 0.2193, 0.8899], ["In", 0.3903, 0.6159, 0.1164], ["In", 0.5088, 0.2554, 0.7374], ["Mg", 0.8212, 0.7738, 0.9649], ["In", 0.1981, 0.9842, 0.1937], ["O", 0.3776, 0.889, 0.7885], ["O", 0.9436, 0.1149, 0.6305], ["O", 0.2659, 0.3382, 0.0422], ["O", 0.3612, 0.3025, 0.6339], ["O", 0.7531, 0.9913, 0.7031], ["In", 0.3464, 0.4072, 0.4747], ["O", 0.1315, 0.2757, 0.7918], ["Mg", 0.8854, 0.6485, 0.259], ["O", 0.5903, 0.1114, 0.2093], ["Mg", 0.9998, 0.3732, 0.8226], ["Mg", 0.7179, 0.8329, 0.7241], ["Mg", 0.2241, 0.3789, 0.7039]]}, "run_times": ["r²SCAN and HSE06 on the channel's crystal in our DFT code (8 atoms): 8 s on 16 vCPUs (Intel Xeon).", "melt, quench and vibrations of the glass with PET-MAD, 6 runs (129 atoms): 2,327 to 3,607 s each on 4 vCPUs (AMD EPYC).", "r²SCAN relaxation of the glass in our DFT code, 6 runs (129 atoms): 152 to 751 s each on 16 vCPUs (Intel Xeon).", "levels of the glass in our DFT code, once with HSE06 and twice with dielectric-dependent PBE0, 6 runs (129 atoms): 602 to 876 s each on 16 vCPUs (Intel Xeon).", "melt and quench of the insulator on the channel with PET-MAD, 10 runs (296 atoms): 1,279 to 1,688 s each on 16 vCPUs (AMD EPYC).", "r²SCAN relaxation of the stack in our DFT code, 10 runs (392 atoms): 241 to 1,007 s each on 16 vCPUs (Intel Xeon)."]}